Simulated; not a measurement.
{"formula": "BaScHO2", "space_group": "P3_221", "property": "band gap", "method": {"name": "HSE06, without phonons or spin–orbit coupling, but for the values that name the coupling", "program": "dft", "known_error": "In our tests on crystals other than halides to which it gave 4 to 6 eV, HSE06 missed 14 measured band gaps by 0.4 eV on average, nearly always too narrow, and 28 edges of absorption by as much, either way."}, "structure": {"cell": {"a": 5.896, "c": 7.174}, "sites": [["Ba", "3a", 0.3383, 0, "2/3"], ["Sc", "3b", 0.3628, 0, "1/6"], ["O", "6c", 0.1479, 0.6557, 0.0181], ["H", "3a", 0.8569, 0, "2/3"]], "relaxed_in": "r²SCAN", "starting_structure": "a calculated one from the Open Quantum Materials Database"}, "values": {"band_gap_eV": 5.15, "gap_type": "indirect", "valence_top_at": "H", "conduction_bottom_at": "L", "least_direct_gap_eV": 5.27, "least_direct_gap_at": "L", "band_gap_with_spin_orbit_eV": 5.15}, "ground_state": {"method": "r²SCAN", "program": "dft", "energy_above_hull_meV_per_atom": 0, "band_gap_eV": 4.32, "magnetic_order": "none"}, "notes_on_the_results": {"notes": ["Spin–orbit coupling doesn't change the gap in r²SCAN on this structure, and so is taken not to change HSE06's."]}, "run_times": {"this_property": ["HSE06 single point with band energies (15 atoms, 36 k-points, bands at 3 k-points): 14 s on 16 vCPUs (AMD EPYC).", "r²SCAN+SOC single point with band energies (15 atoms, 4×4×4 k-mesh, with a search for the band edges over many further k-points): 24 s on 16 vCPUs (AMD EPYC).", "Together these used 10 vCPU-minutes.", "Of these, the runs added for a study of the band edges with spin–orbit coupling (methods run: r²SCAN+SOC) used 6.4 vCPU-minutes.", "A calculation may also rest on runs that weren't added for it."]}}